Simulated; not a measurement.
{"formula": "CaNiIr", "space_group": "Imma", "property": "magnetic moments under pressure", "method": {"name": "r²SCAN, from cells of slightly less and more volume with the shape and atoms relaxed, at 0 K", "program": "dft", "known_error": "In our tests of r²SCAN on three strongly magnetic metals, the net moment's fall with pressure was within 12% of the measured one in two of them, but three times too small in YFe₂, and in 29 crystals whose d ln m/d ln V was 1 or more, another meta-GGA found no magnetic order in half, and typically differed by a factor of two in the rest."}, "notes": ["The values leave out spin–orbit coupling."], "caution": "The crystal's structure or ground state is in some doubt; see the notes after the results.", "values": {"log_moment_slope_with_log_volume": 8.77, "hydrostatic_bulk_modulus_GPa": 137}, "structure": {"cell": {"a": 5.139, "b": 5.193, "c": 7.357}, "sites": [["Ca", "4e", 0, 0.25, 0.6265], ["Ni", "4c", 0.25, 0.25, 0.25], ["Ir", "4a", 0, 0, 0]], "relaxed_in": "r²SCAN", "starting_structure": "a calculated one from the Open Quantum Materials Database"}, "ground_state": {"method": "r²SCAN", "program": "dft", "energy_above_hull_meV_per_atom": 20, "magnetic_order": "ferromagnetic"}, "notes_on_the_results": {"notes": ["With 2% less and more volume (steps of 0.02 in ln V), and the shape and atoms relaxed, in the same magnetic order, the pressure changes by +2.88 and −2.60 GPa, which is a bulk modulus of 137 GPa. Each 1% of volume changes a by 0.45%, b by 0.18% and c by 0.37%.", "The integral of the spin density's size, which is 0.10 μB per atom, changes by −13.94% when squeezed and by +21.14% when stretched, so d ln m/d ln V is 8.77. The net moment changes by −0.027 and +0.041 μB per formula unit.", "The remaining notes are on the crystal's structure and ground state.", "The crystal lies 20 meV per atom above another structure of this formula, one from our own calculations in space group P4_122.", "DFT often gives a metal weak moments that the real one lacks, so this one's may not be real.", "The moments vanish in a run with spin–orbit coupling, so the magnetic order that is given may exist only without it."]}, "run_times": {"this_property": ["r²SCAN relaxation in a fixed cell, 8 runs (6 atoms, 10×10×10 k-mesh, spin-polarised): from 16 s (1 step) to 34 s (3 steps) on 16 vCPUs (AMD EPYC), summing to 2.9 min."]}}